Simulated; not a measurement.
{"material": "amorphous Hf₉₅Ge₅ oxide", "nominal_atomic_percent": {"Ge": 1.67, "Hf": 31.67, "O": 66.67}, "how_its_cells_were_made": "The learned potential PET-MAD-S 1.6 cooled 6 melts of about 99 atoms (starting temperature 4200 to 4500 K) at 92 to 99 K/ps, with its pressure corrected to DFT's, to 45% of their starting temperature, and then to 300 K in a few ps. VASP, in r²SCAN+rVV10 without spin, then relaxed each glass's atoms and volume at 0 K. Springs kept the hot anions from pairing. So fast a quench leaves more disorder than a real glass has, and the composition may really crystallise or unmix.", "cell": "Number 2 of 6. One cell's values scatter about the glass's.", "atoms_in_the_cell": {"Ge": 1, "Hf": 32, "O": 66}, "structure": {"method": "A learned potential's quench, last relaxed in r²SCAN+rVV10 by our DFT code.", "cubic_cell_side_angstrom": 10.679, "positions_angstrom": {"Ge": [[8.7, 2.03, 5.03]], "Hf": [[1.26, 2.98, 1.1], [6.46, 4.27, 3.06], [4.9, 6.34, 5.93], [5.45, 7.95, 9.53], [0.0, 0.28, 7.07], [6.07, 3.08, 6.11], [8.46, 6.13, 8.37], [0.69, 6.32, 10.51], [0.16, 8.36, 2.25], [4.47, 0.16, 6.41], [10.16, 4.79, 3.38], [4.07, 4.7, 0.81], [3.13, 1.92, 8.82], [6.33, 0.29, 3.44], [10.42, 7.25, 5.49], [10.43, 0.83, 3.07], [3.25, 5.51, 8.6], [2.46, 8.94, 4.54], [10.64, 3.25, 8.67], [3.46, 1.79, 3.42], [7.64, 7.84, 3.84], [4.78, 7.47, 2.56], [1.74, 3.87, 6.04], [5.44, 1.71, 0.79], [6.22, 4.01, 9.4], [10.6, 0.33, 10.45], [7.54, 0.45, 8.69], [3.32, 9.74, 0.74], [7.68, 9.44, 0.82], [8.31, 6.17, 1.02], [7.6, 8.8, 6.6], [2.26, 8.85, 8.0]], "O": [[3.0, 2.99, 4.89], [7.77, 5.04, 10.04], [5.45, 4.64, 4.91], [9.51, 6.84, 9.92], [5.52, 2.39, 2.84], [1.35, 1.96, 9.84], [8.37, 4.48, 2.26], [1.57, 1.72, 2.82], [4.45, 5.45, 2.54], [3.28, 0.14, 4.62], [9.3, 7.41, 7.12], [10.02, 2.88, 4.09], [1.6, 10.56, 0.75], [3.56, 8.97, 6.38], [0.85, 9.89, 3.49], [0.65, 2.26, 6.89], [0.71, 9.94, 8.77], [7.5, 3.37, 4.6], [2.44, 5.29, 10.57], [4.44, 0.33, 2.06], [3.29, 5.16, 6.55], [8.84, 10.19, 7.34], [8.78, 10.14, 9.98], [0.95, 8.99, 6.23], [1.32, 7.99, 0.71], [4.17, 3.58, 9.47], [6.67, 9.56, 4.9], [4.0, 7.34, 4.49], [6.3, 9.84, 9.97], [6.3, 8.96, 2.55], [6.19, 10.2, 7.4], [1.93, 3.9, 8.15], [1.15, 4.38, 2.44], [5.47, 1.32, 5.03], [4.69, 2.06, 7.35], [8.2, 0.98, 3.64], [8.73, 8.03, 2.07], [9.78, 10.11, 1.59], [6.45, 4.59, 7.51], [9.1, 6.33, 4.21], [4.38, 7.82, 0.68], [6.74, 7.1, 5.55], [10.27, 1.86, 1.19], [7.03, 7.56, 0.21], [1.7, 6.91, 8.64], [7.79, 1.98, 6.62], [6.97, 0.59, 1.44], [0.1, 4.25, 10.43], [6.72, 6.35, 2.67], [5.94, 3.8, 0.88], [9.56, 4.6, 7.77], [5.03, 5.77, 9.89], [9.65, 1.47, 8.79], [0.49, 5.22, 5.29], [9.07, 8.71, 4.94], [3.63, 9.08, 9.42], [4.42, 7.03, 7.83], [6.98, 7.59, 8.18], [3.39, 2.86, 1.37], [6.65, 2.04, 9.64], [1.04, 7.48, 3.9], [3.22, 8.82, 2.63], [2.72, 0.38, 7.54], [10.3, 6.25, 1.67], [10.04, 0.71, 5.21], [4.01, 0.88, 10.24]]}}, "density": {"method": "The volume that VASP's r²SCAN+rVV10 gave after the learned potential's quench.", "known_error": "It was 4% from the measured density (root mean square) in 45 oxide glasses and dense films.", "g_per_cm3": 9.33}, "thermal_conductivity": {"method": "Calculated by the harmonic theory of Allen and Feldman, in r²SCAN+rVV10 without spin, by our plane-wave PAW DFT code. That relaxed the cell's atoms again at its volume, to 0.003 eV/Å, and found its force constants by perturbation theory, at 500 eV and Γ. They were interpolated to 4×4×4 wavevectors, with the long-ranged forces of the Born charges. A mode's diffusivity sums its couplings to the others by the heat flux, and we gave that sum's delta function a Gaussian's standard deviation of 1.2 meV, which is four spacings of the lower half of the modes. The modes have Bose–Einstein statistics, and the structure is frozen at every temperature. Anharmonicity, the long free paths of sound waves, any electrons' heat and a film's interfaces are left out.", "known_error": "It usually reads low, and it failed its check on films. For about 55 bulk oxide glasses at room temperature, it gave a median 0.8 of the measured value, and 0.65 to 1.1 for eight in ten. About a quarter of those were measured as diffusivities, which we multiplied by our own heat capacities. For 19 oxide and nitride films the median was 0.8 too, but that range was 0.5 to 1.6, and it predicted the changes between one laboratory's films no better than assuming none. In–Zn and In–Ga–Zn oxides read 0.45 to 0.75, and no oxide of Hf or Zr could be checked. Other temperatures are nearly unchecked, and the cold values can be much lower still, as Si₃N₄'s was at 100 K.", "at_300_k_w_per_m_k": 0.839, "along_x_y_and_z_at_300_k_w_per_m_k": [0.782, 0.846, 0.889], "by_temperature_w_per_m_k": {"100 K": 0.408, "150 K": 0.562, "200 K": 0.683, "250 K": 0.773, "300 K": 0.839, "400 K": 0.922, "500 K": 0.968, "600 K": 0.996}}, "dielectric_response": {"method": "Perturbation theory in r²SCAN+rVV10 by our DFT code, on a shifted 2×2×2 mesh, with the ions' part from the harmonic modes at Γ. One soft mode can dominate that part in a cell.", "known_error": "These weren't themselves checked against measurements. In 356 oxide cells both constants were a median 2% above those of a method in VASP, whose static constant erred by about 25% against measured oxides. That one was 1.6 to 1.8 times too high for five of nine films with much La or Zr, and only 0.4 to 0.6 of the four highest measured constants, those of Nb₂O₅, SrTa₂O₆, LaLuO₃ and a bismuth borate.", "electronic_dielectric_constant": 4.35, "static_dielectric_constant": 20.3, "mean_born_charges_e": {"Ge": 3.8, "Hf": 4.99, "O": -2.48}}, "run_times": ["r²SCAN+rVV10 relaxation, perturbation theory with a field and Allen–Feldman sums in our DFT code (99 atoms): 887 s on 16 vCPUs (AMD EPYC)."]}